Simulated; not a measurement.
{"formula": "Ba3RhO6", "space_group": "C2/m", "property": "altermagnetism and spin splitting", "method": {"name": "r²SCAN", "program": "dft", "known_error": "Its classing of a given order agreed with a second analysis for all 137 antiferromagnets in our tests, so it is as sure as the calculated order and structure."}, "notes": ["These values belong to the calculated collinear order, which may well not be the real one, and another order would have others.", "In the calculated order, spins are opposed in half of the Rh–Rh pairs at 6.03 Å and in all at 6.04 Å. The real crystal's pattern can be another.", "The remaining notes are on the crystal's structure and ground state.", "r²SCAN can choose the wrong magnetic order, or give one to a crystal that really has none."], "caution": "The crystal's structure or ground state is in some doubt; see the notes after the results.", "values": {"is_altermagnet": false, "largest_spin_moment_within_a_sphere_μB": 1.3}, "structure": {"cell": {"a": 10.429, "b": 6.042, "c": 6.323, "beta": 123.17}, "sites": [["Ba", "2a", 0, 0, 0], ["Ba", "4i", 0.2403, 0, 0.725], ["Rh", "2d", 0, 0.5, 0.5], ["O", "4i", 0.2931, 0, 0.2062], ["O", "8j", 0.0545, 0.2745, 0.3455]], "relaxed_in": "r²SCAN", "starting_structure": "a calculated one from the Alexandria database"}, "ground_state": {"method": "r²SCAN", "program": "dft", "energy_above_hull_meV_per_atom": 43, "magnetic_order": "antiferromagnetic"}, "notes_on_the_results": {"notes": ["It isn't an altermagnet, since a translation takes one spin's atoms to the other's, which makes the two spins' bands the same at every k-point. None of the orders that were searched is one.", "The remaining notes are on the crystal's structure and ground state.", "Without a U, the gap in r²SCAN of a compound with moments on an open d shell can be several times too narrow.", "The ground state leaves out spin–orbit coupling, which is strong on Rh, and can change or remove the moments, and with them the order and any gap."]}}